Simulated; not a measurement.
{"formula": "Ca8Au2Bi", "space_group": "C2/m", "property": "Bader charges", "method": {"name": "r²SCAN, with Bader's analysis of the density", "program": "our DFT code", "known_error": "In our tests on over 100 crystals, our DFT code's and VASP's mean charges of an element differed by 0.01 e in the median, and by about 0.3 e at most, in perchlorates, where our DFT code's match a calculation with all the electrons."}, "notes": ["Sites are numbered by element in the order of the structure's list, and are given only where an element's atoms differ by 0.05 e or more.", "A Bader charge is not an oxidation state: in a salt it's usually smaller, and in an alloy it also counts how the atoms share the space.", "Our own script averages the atoms' charges, and gives any maximum of the density on a bond between two like atoms of a non-metal or metalloid to those atoms.", "Electrons between the atoms, as in an electride, count as an atom's unless the density has a maximum there.", "The values leave out spin–orbit coupling."], "values": {"mean_charges_e": {"Ca": 1.16, "Au": -3.44, "Bi": -2.43}, "charges_of_unlike_sites_e": {"Ca1": 1.17, "Ca2": 1.21, "Ca3": 1.14}, "mean_basin_volumes_Å3": {"Ca": 20.0, "Au": 64.9, "Bi": 69.7}}, "structure": {"cell": {"a": 9.381, "b": 13.939, "c": 5.661, "beta": 103.96}, "sites": [["Ca", "4g", 0, 0.2421, 0], ["Ca", "4i", 0.3826, 0, 0.2009], ["Ca", "8j", 0.1998, 0.1336, 0.5882], ["Au", "4h", 0, 0.3143, 0.5], ["Bi", "2a", 0, 0, 0]], "relaxed_in": "r²SCAN", "starting_structure": "a calculated one from the Alexandria database"}, "ground_state": {"method": "r²SCAN", "program": "our DFT code", "energy_above_hull_meV_per_atom": 88, "magnetic_order": "none"}, "run_times": {"this_property": ["Our DFT code, r²SCAN single point with Bader charges (11 atoms, 270 k-points): 20 s on 16 vCPUs (AMD EPYC)."]}}